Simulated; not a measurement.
{"formula": "Bi4Te3", "space_group": "R-3m", "property": "lattice thermal conductivity", "of": {"temperature_K": 300}, "method": {"name": "the phonons' Boltzmann equation with three-phonon, four-phonon and isotope scattering but none by electrons, and wave-like tunnelling between branches, on forces from r²SCAN+rVV10", "program": "The DFT code, phono3py 4.13 and FourPhonon 1.3, with our own scripts for the force constants and the isotopes' scattering", "known_error": "In our test of r²SCAN+rVV10 near 300 K on 14 crystals of layers or chains, and none of molecules, it was typically a factor of 1.4 from the measured value, and mostly too high. None of those was a metal or a magnet, or held hydrogen. Our tests used an earlier version of our scripts."}, "notes": ["The conductivity is a mean over directions, for the perfect lattice as it is at 0 K, whether or not that survives to this temperature.", "The force constants were fitted to the forces in 114 randomly displaced supercells, without the long-range forces of Born charges, which need a gap.", "Across weak bonds the value is the least sure: in three layered crystals, other random supercells moved it by 11 to 24%, and the ratio of the best direction to the worst by up to 37%.", "The strongest bonds set the cubic forces' share, which says little of a loosely held atom.", "The carriers' medians are weighted by the heat that each mode carries, and that of the free path needn't be the product of the other two. These medians follow whichever modes still carry the heat, so more scattering can raise them.", "The carriers' speed along a direction is only its part that way, and the figures that name no direction are of the mean.", "Branches are counted from the lowest at each wavevector.", "The phonons' mesh has 1,521 wavevectors, and a listed mode's share of the heat is that of all its equivalent wavevectors together. The modes nearest Γ also stand for the longer waves that the mesh misses, so their shares, and those of the lowest frequencies, depend on the mesh.", "Tunnelling between branches is in the conductivity, and is left out of the shares of the heat and of the medians. Tunnelling isn't calculated again for any figure in grains, with one isotope or without four-phonon scattering.", "The grains' walls are taken to scatter every phonon.", "The heat capacity and the diffusivity too are the vibrations' alone.", "The supercells' electrons are smeared by 0.2 eV, which weakens any anomaly that comes from the Fermi surface.", "Wavevectors q are in the reciprocal axes of the conventional cell.", "The vibrations are calculated without spin–orbit coupling, which can shift them with such heavy atoms."], "caution": "Some of these results are doubtful; see the notes after them.", "structure": {"cell": {"a": 4.449, "c": 42.438}, "sites": [["Bi", "6c", 0, 0, 0.1472], ["Bi", "6c", 0, 0, 0.2863], ["Te", "3a", 0, 0, 0], ["Te", "6c", 0, 0, 0.4205]], "relaxed_in": "r²SCAN+rVV10", "starting_structure": "a measured one from the Crystallography Open Database"}, "values": {"conductivity_W_per_m_K": 1.7, "conductivity_by_axis_W_per_m_K": {"a": 2.1, "b": 2.1, "c": 0.83}, "isotopically_pure_conductivity_W_per_m_K": 1.7, "conductivity_in_100_nm_grains_W_per_m_K": 1.3, "lattice_thermal_diffusivity_mm2_per_s": 1.4, "isochoric_heat_capacity_MJ_per_m3_K": 1.18, "heat_carriers": {"median_free_path_nm": 18, "median_speed_km_per_s": 1.1, "median_lifetime_ps": 16, "percent_of_heat_capacity_that_carries_half_the_heat": 4.1}, "heat_carriers_along_the_best_direction": {"median_speed_km_per_s": 0.88, "median_lifetime_ps": 15, "percent_of_heat_capacity_that_carries_half_the_heat": 2.6}, "heat_carriers_along_the_worst_direction": {"median_speed_km_per_s": 0.64, "median_lifetime_ps": 19, "percent_of_heat_capacity_that_carries_half_the_heat": 1.1}, "frequency_below_which_heat_is_carried_cm-1": {"50%": 32, "90%": 59}, "percent_of_heat_by_frequency_cm-1": {"0 to 20": 26, "20 to 40": 47, "40 to 60": 17, "60 to 80": 2, "80 to 100": 2, "100 to 120": 5, "over 120": 1}, "percent_of_heat_by_branch": {"1": 21, "2": 18, "3": 19, "4": 10, "5": 8, "6": 7, "7 to 21": 16}, "modes_that_carry_the_most_heat": [{"branch": 3, "at": "q = (0, 1/13, 1/3)", "equivalent_wavevectors": 6, "frequency_cm-1": 18, "speed_km_per_s": 2.5, "lifetime_ps": 65, "percent_of_heat": 3.5}, {"branch": 3, "at": "q = (1/13, 0, 0)", "equivalent_wavevectors": 6, "frequency_cm-1": 19, "speed_km_per_s": 2.8, "lifetime_ps": 30, "percent_of_heat": 2.2}, {"branch": 2, "at": "q = (1/13, 0, 1/3)", "equivalent_wavevectors": 6, "frequency_cm-1": 9, "speed_km_per_s": 1.3, "lifetime_ps": 100, "percent_of_heat": 1.5}, {"branch": 1, "at": "q = (1/13, 0, 1/3)", "equivalent_wavevectors": 6, "frequency_cm-1": 8, "speed_km_per_s": 1.4, "lifetime_ps": 66, "percent_of_heat": 1.1}, {"branch": 1, "at": "q = (1/13, 0, 0)", "equivalent_wavevectors": 6, "frequency_cm-1": 10, "speed_km_per_s": 1.7, "lifetime_ps": 38, "percent_of_heat": 1.1}, {"branch": 1, "at": "q = (1/13, 1/13, 1/3)", "equivalent_wavevectors": 12, "frequency_cm-1": 13, "speed_km_per_s": 1.3, "lifetime_ps": 58, "percent_of_heat": 1.0}, {"branch": 3, "at": "q = (0, 0, 1/3)", "equivalent_wavevectors": 2, "frequency_cm-1": 6, "speed_km_per_s": 2.2, "lifetime_ps": 200, "percent_of_heat": 1.0}, {"branch": 2, "at": "q = (1/13, 0, 0)", "equivalent_wavevectors": 6, "frequency_cm-1": 10, "speed_km_per_s": 1.7, "lifetime_ps": 31, "percent_of_heat": 1.0}], "heat_capacity_weighted_anharmonic_linewidth_percent_of_frequency": 1.7, "cubic_forces_at_classical_thermal_displacements_percent_of_harmonic": 22, "four_phonon_percent_of_heat_carrying_phonons_scattering": 14, "tunnelling_percent_of_conductivity": 7}, "ground_state": {"method": "r²SCAN+rVV10", "program": "dft", "energy_above_hull_meV_per_atom": 0, "magnetic_order": "none"}, "notes_on_the_results": {"notes": ["The isotopes' scattering is by Tamura's formula, with each atom's density of modes from our own sum over 47,619 wavevectors, in place of phono3py's widths.", "In r²SCAN+rVV10 the crystal has no gap, or one of under 0.1 eV. Heat that electrons carry, which is most of a good metal's, is left out, and so is their scattering of phonons. In our test, InAs, InSb and black phosphorus, whose calculated gaps are under 0.1 eV, came within 13% of their measured conductivities. Cu, TiC and θ-TaN came within 15% of the lattice's part in published calculations that have that scattering, but W was 4 times as high. Al was about 2 to 3.5 times as high as published even without it.", "The conductivity along c may not be converged, since the mesh of phonons has no more wavevectors along c than the coarser one that checks it.", "The conductivity would be 20% higher without four-phonon scattering, and 4% lower in the relaxation-time approximation.", "Our own correction for the longest sound waves, which phono3py's mesh samples poorly, gives 5% of the conductivity.", "The fitted force constants give no imaginary phonon.", "The remaining notes are on the crystal's structure and ground state.", "The ground state's bands, in r²SCAN+rVV10, touch or overlap only slightly, and that functional can close a real gap."]}, "run_times": {"this_property": ["Drawing of randomly displaced supercells: 1 s on 4 vCPUs (Intel Xeon).", "r²SCAN+rVV10 single point, 56 runs (35 atoms): from 84 s to 6.4 min (both of those: 24 k-points) on 16 vCPUs (Intel Xeon), summing to 2.9 h.", "r²SCAN+rVV10 single point, 62 runs: from 2.6 min (21 atoms, 36 k-points) to 16 min (28 atoms, 24 k-points) on 4 vCPUs (Intel Xeon), summing to 8.0 h.", "phono3py and FourPhonon, phonon Boltzmann transport with three-phonon scattering and randomly sampled four-phonon processes, after a fit of force constants to given forces (7 atoms, 1,521 three-phonon q-points): 4.5 min on 16 vCPUs (AMD EPYC).", "Together these used 79 vCPU-hours."]}}